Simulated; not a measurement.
{"formula": "NbMoC", "space_group": "Fdd2", "property": "plasma frequency and Fermi velocity", "method": {"name": "r²SCAN", "program": "The DFT code and BoltzTraP2 26.3.1", "known_error": "In our tests on 28 metals, its plasma frequencies missed the measured ones by 13% in the median and were mostly too high, most of all in the magnets Fe and FeSn, at 1.7 and 2.6 times the measured."}, "notes": ["BoltzTraP2 interpolated the bands from 621 irreducible k-points. The sums over the Fermi surface are at 300 K, without spin–orbit coupling. The plasma frequency is Drude's, unscreened. All electrons are taken to have one mean free path λ, which isn't calculated. Correlations that make electrons heavier are left out."], "values": {"plasma_frequency_eV": 4.06, "rms_fermi_velocity_1e5_m_per_s": 4.28, "resistivity_times_mean_free_path_1e-16_ohm_m2": 13.6, "lowest_plasma_frequency_eV": 3.42, "highest_plasma_frequency_eV": 4.52, "resistivity_times_mean_free_path_along_best_axis_1e-16_ohm_m2": 11.2, "resistivity_times_mean_free_path_along_worst_axis_1e-16_ohm_m2": 17.4}, "structure": {"cell": {"a": 9.616, "b": 10.761, "c": 6.095}, "sites": [["Nb", "16b", 0.1207, 0.0793, 0], ["Mo", "16b", 0.1202, 0.0761, 0.4935], ["C", "16b", 0.001, 0.2447, 0.4966]], "relaxed_in": "r²SCAN", "starting_structure": "a calculated one from the Alexandria database"}, "ground_state": {"method": "r²SCAN", "program": "dft", "energy_above_hull_meV_per_atom": 84, "magnetic_order": "none"}, "notes_on_the_results": {"notes": ["The plasma frequency is 4.52 eV along a, 4.15 along c and 3.42 along b, with a root mean square of 4.06. On their own k-mesh, these sums have 0.45 states per eV and atom at the Fermi level.", "The resistivity times λ is 11.2 × 10⁻¹⁶ Ω m² along a, 13.4 along c and 17.4 along b, with a harmonic mean of 13.6."]}, "run_times": {"this_property": ["r²SCAN single point with band energies, 5 runs (12 atoms, 7×7×7 k-mesh): from 11 s (bands at 95 k-points) to 35 s (bands at 621 k-points) on 16 vCPUs (AMD EPYC), summing to 1.8 min.", "BoltzTraP2, band interpolation and Boltzmann transport, 3 runs (12 atoms, 9 bands): from 5 s (95 irreducible k-points) to 6 s (621 irreducible k-points) on 4 vCPUs (AMD EPYC), summing to 16 s.", "Together these used 29 vCPU-minutes."]}}